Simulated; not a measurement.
{"formula": "BaAgScSe3", "space_group": "P2_1/m", "property": "point defect", "of": {"defect": "Ba on Sc's site"}, "method": {"name": "HSE06 supercell at one k-point, with the atoms held where r²SCAN+rVV10 left them after a search in PBEsol, and corrected for its size", "program": "VASP 6.6.1, with our DFT code for the band gap and the permittivities, and pydefect 0.10.1 for the correction"}, "notes": ["Charges from +1 to −1 were calculated, in a supercell of 48 atoms whose images lie 10.5 Å apart. There, at one mean-value k-point, away from Γ, VASP relaxed eight defect structures with PBEsol, and then, with r²SCAN+rVV10, the best at each charge that the defect held. A relaxation stops, often at its first step in the second functional, once it is predicted to gain under 4 meV more in the first or 8 meV in the second, and that gain is counted. One that runs out of steps may have up to 50 meV left. The size correction (after Kumagai and Oba) uses a static permittivity of 13.0 to 18.9 by axis.", "Only the nearest neighbours are listed, so longer bonds may be left out.", "A shallow level's depth isn't the hybrid's own, since the model takes its mass and permittivity from the study in r²SCAN.", "The remaining notes are on the crystal's structure and ground state.", "r²SCAN+rVV10 puts Cu's and Ag's filled d levels too high, so such a compound's gap is typically 0.6 to 1.1 eV too narrow, and can close."], "caution": "Some of these results are doubtful; see the notes after them.", "values": {"host_band_gap_eV": 1.41, "stable_charges": [0, -1], "transition_levels": [{"charges": "0/-1", "above_valence_band_eV": 0.03, "below_conduction_band_eV": 1.39, "kind": "shallow acceptor"}]}, "structure": {"cell": {"a": 8.223, "b": 4.133, "c": 9.457, "beta": 107.6}, "sites": [["Ag", "2e", 0.0871, 0.25, 0.0933], ["Ba", "2e", 0.2249, 0.25, 0.7607], ["Sc", "2e", 0.6813, 0.25, 0.6533], ["Se", "2e", 0.1038, 0.25, 0.3732], ["Se", "2e", 0.544, 0.25, 0.3568], ["Se", "2e", 0.7278, 0.25, 0.9533]], "relaxed_in": "r²SCAN+rVV10", "starting_structure": "a calculated one from the Alexandria database"}, "ground_state": {"method": "r²SCAN+rVV10", "program": "our DFT code", "energy_above_hull_meV_per_atom": 0, "magnetic_order": "none"}, "notes_on_the_results": {"notes": ["VASP then ran HSE06 on two of the defect's structures and on the perfect cell, with the atoms held. Those are the states that were stable in r²SCAN or might become so, and the hybrid hasn't tested any other charge. The valence-band top is the perfect cell's highest level, moved by r²SCAN's step from its k-point to the true top, and the gap of 1.4 eV is HSE06's by our DFT code.", "As the Fermi level rises through the gap, the defect's charge goes from 0 to −1. (0/−1) is shallow: no deeper state of its hole was found, and a hydrogen-like model with a calculated band mass of 0.52 free-electron masses binds it by roughly 0.027 eV. No positive state was found to be stable in the gap.", "Counting from the valence-band top, the study from r²SCAN+rVV10's energies, in the same gap, has (0/−1) shallow, about 0.027 eV from the valence-band top by a hydrogen-like model.", "At a charge of −1, it has 6 Se at 3.04 to 3.10 Å and 2 Ag at 3.30 Å, where Sc had 6 Se at 2.69 to 2.78 Å and 2 Ag at 3.30 Å.", "In HSE06 some of the charge is in a band at a charge of 0, so that state is left out.", "These further numbers aren't settled. A state at a charge of 0 isn't counted, since some of the charge is in a band. If it is counted, then by HSE06's own states, at 0 and −1, (0/−1) lies 0.10 eV inside the valence band. The energy of so spread a hole depends on the cell. At its one k-point, the perfect crystal's highest filled level lies 0.34 eV below the valence-band top, and the hole gains up to 0.11 eV by exchange with itself.", "Another form of this crystal is 4 meV per atom lower, so this one may be unstable to a distortion that this supercell can't hold."], "on_the_method": {"known_error": "This sort of defect wasn't checked systematically, but donors' levels deeper than 0.1 eV were 0.3 eV from measured ones on average, and anion vacancies' 0.5 eV."}}, "run_times": {"this_property": ["Our DFT code, r²SCAN single point, 2 runs (12 atoms): 12 s (36 k-points) and 22 s (120 k-points) on 4 vCPUs (AMD EPYC).", "Our DFT code, r²SCAN single point with band energies (12 atoms, 80 k-points, bands at 141 k-points): 20 s on 16 vCPUs (AMD EPYC).", "Our DFT code, r²SCAN single point with band energies (12 atoms, 80 k-points, bands at 21 k-points): 25 s on 4 vCPUs (AMD EPYC).", "Our DFT code, HSE06 single point with band energies (12 atoms, 48 k-points, bands at 1 k-point): 3.1 min on 16 vCPUs (AMD EPYC).", "Our DFT code, r²SCAN single point with band energies (12 atoms, 70 k-points, bands at 4 k-points): 17 s on 4 vCPUs (AMD EPYC).", "Our DFT code, r²SCAN DFPT Γ-point phonons, permittivity and Born charges with their ground state (12 atoms, 80 k-points, further k-points of its own for the field's response): 2.4 min on 16 vCPUs (AMD EPYC).", "pydefect, finite-size charge corrections, 9 runs: 2 to 3 s each on 4 vCPUs (AMD EPYC), summing to 19 s.", "Its runs, timed or not, include those on the perfect crystal, and the semilocal search for the defect's structures."]}}